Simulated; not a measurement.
{"formula": "Ba2SrZn2Ge2", "space_group": "R-3m", "property": "electric field gradients and quadrupole couplings", "method": {"name": "r²SCAN+rVV10", "program": "dft", "known_error": "In our tests on 74 crystals, 83 quadrupole couplings of various elements lay typically 10% from the measured ones, and within 25% four times in five, though small ones can be far off."}, "notes": ["The gradients are for atoms at rest. Vzz is the tensor's principal value of largest size. A coupling is the size of eQVzz/h, for the isotope's tabulated quadrupole moment Q (Stone, IAEA, INDC(NDS)-0833, 2021)."], "caution": "Some of these results are doubtful; see the notes after them.", "structure": {"cell": {"a": 4.357, "c": 40.322}, "sites": [["Ba", "6c", 0, 0, 0.1136], ["Sr", "3a", 0, 0, 0], ["Zn", "6c", 0, 0, 0.389], ["Ge", "6c", 0, 0, 0.2774]], "relaxed_in": "r²SCAN+rVV10", "starting_structure": "a calculated one from the Alexandria database"}, "values": {"sites": {"Ba": {"Vzz_1e21_V_per_m2": -9.07, "asymmetry": 0.0, "isotope": "137Ba", "quadrupole_coupling_size_MHz": 51.8, "highest_NQR_line_MHz": 25.9}, "Sr": {"Vzz_1e21_V_per_m2": -1.08, "asymmetry": 0.0, "isotope": "87Sr", "quadrupole_coupling_size_MHz": 7.97, "highest_NQR_line_MHz": 1.33}, "Zn": {"Vzz_1e21_V_per_m2": 8.41, "asymmetry": 0.0, "Vzz_axis": "along c", "isotope": "67Zn", "quadrupole_coupling_size_MHz": 24.8, "highest_NQR_line_MHz": 7.44}, "Ge": {"Vzz_1e21_V_per_m2": -1.57, "asymmetry": 0.0, "isotope": "73Ge", "quadrupole_coupling_size_MHz": 7.46, "highest_NQR_line_MHz": 1.24}}}, "ground_state": {"method": "r²SCAN+rVV10", "program": "dft", "energy_above_hull_meV_per_atom": 61, "magnetic_order": "none"}, "notes_on_the_results": {"notes": ["At Ba, Sr and Ge, a coarser mesh of k-points may change the gradient by up to a quarter, or by 0.04 × 10²¹ V/m² where it is small."]}, "run_times": {"this_property": ["r²SCAN+rVV10 single point with electric field gradients, 2 runs (7 atoms): 11 s (1,024 k-points) and 17 s (2,000 k-points) on 16 vCPUs (AMD EPYC)."]}}